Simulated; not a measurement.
{"series": "Pd through openings in monolayer InSe", "what_changes": "the opening", "about": "These values are gathered from the members' own records, and the series may have further members that aren't given here. A pair of members is compared in the methods that have both. The methods disagree on it if two put it in opposite orders, each by more than any stated margin, and it's otherwise too close to tell if one is within that margin. Signs are counted likewise. A percentage is null where the mean size is within the margin. Agreement between methods doesn't show that they're right.", "quantities": [{"quantity": "the barrier for one neutral atom to pass through, from where it lands on the upper face (0 where it falls into the opening; a low one can hide a deep trap, as it leaves out the energy to get away), in eV", "methods_and_checks": ["Plane-wave PAW DFT in our DFT code, on a neutral, free-standing sheet. r²SCAN+rVV10 (in TaS₂ and NbS₂, rev-vdW-DF2) relaxed the minima and paths, which the learned potential PET-MAD-S 1.6 proposed, and the other functionals are single points at its structures. The barriers are unchecked, as we found no measured one for a metal's passage through a known opening. Against related measurements, mostly on supported sheets or bulk crystals, r²SCAN+rVV10 missed two of our marks. Taking a top under the free atom's energy plus 0.3 eV as passable, it gave 4 of 5 reported outcomes (3 of them inferred with DFT's help), but not the only one that was blocked, Au at bilayer silica. For K on graphene it gave a binding 46% (0.46 eV) stronger, and a height just over 7% lower, than those on graphite, against marks of 25% and 7%. It met our marks on 6 bond lengths in graphene's holes (1.2% off on average; 4 are EXAFS fits of N-doped carbon powders) and on adatoms' sites and magnetism (5 of 6 right, but not Co's site). The search can miss a lower path or minimum. A second one, with other random starts and twice the effort, moved 5 of 58 random cases' barriers by over 0.1 eV: one down by 0.4 eV (53%), and four up by 8 to 14%. Another learned potential led DFT to a barrier over 0.1 eV lower in 2 of 27 (by 4 to 5%), and to such a deeper minimum in 1 of 28 (by 7% of its binding). Cells about twice as large moved 10 barriers by 0.05 eV on average (1.5% of their mean, but 45% of the smallest), and their binding energies by up to 7%, though the cases that depend most on the k-mesh weren't among them. In 4 cases VASP, on the same structures, differed by up to 0.02 eV in the barrier (at most 8%) and up to 0.13 eV in the binding energy (29% of that one)."], "members": [{"member": "no defect", "note": "A trap lies on the path, out of which the atom has to climb about 1.1 eV in r²SCAN+rVV10, more than the barrier from above.", "r²SCAN+rVV10": 0.3, "HSE06+rVV10": 0.29, "rev-vdW-DF2": 0.32, "RPBE": 0.4}, {"member": "one Se vacancy in the upper face", "note": "A trap lies on the path, out of which the atom has to climb about 2.3 eV in r²SCAN+rVV10, more than the barrier from above. On the way from below the atom meets a trap, out of which it has to climb about 1.6 eV in r²SCAN+rVV10, more than the barrier from that side.", "r²SCAN+rVV10": 1.54, "HSE06+rVV10": 1.46, "rev-vdW-DF2": 1.38, "RPBE": 1.54}], "agreement": {"margin": 0.1, "all methods": {"on_each_member's_sign": {"agree": 2, "disagree": 0}, "on_each_pair's_order": {"agree": 1, "disagree": 0}}, "HSE06+rVV10 against r²SCAN+rVV10": {"on_each_member's_sign": {"agree": 2, "disagree": 0}, "on_each_pair's_order": {"agree": 1, "disagree": 0}, "mean_difference": -0.045, "mean_absolute_difference_as_percent_of_the_mean_size": 4.9, "mean_absolute_difference_in_changes_between_members_as_percent_of_their_mean_size": 5.6}, "rev-vdW-DF2 against r²SCAN+rVV10": {"on_each_member's_sign": {"agree": 2, "disagree": 0}, "on_each_pair's_order": {"agree": 1, "disagree": 0}, "mean_difference": -0.07, "mean_absolute_difference_as_percent_of_the_mean_size": 9.8, "mean_absolute_difference_in_changes_between_members_as_percent_of_their_mean_size": 14.5}, "RPBE against r²SCAN+rVV10": {"on_each_member's_sign": {"agree": 2, "disagree": 0}, "on_each_pair's_order": {"agree": 1, "disagree": 0}, "mean_difference": 0.05, "mean_absolute_difference_as_percent_of_the_mean_size": 5.4, "mean_absolute_difference_in_changes_between_members_as_percent_of_their_mean_size": 8.1}}}, {"quantity": "the atom's binding energy in the deepest minimum that was found at the opening with the sheet's atoms in their places, from the free atom (positive where it binds), in eV", "methods_and_checks": ["Plane-wave PAW DFT in our DFT code, on a neutral, free-standing sheet. r²SCAN+rVV10 (in TaS₂ and NbS₂, rev-vdW-DF2) relaxed the minima and paths, which the learned potential PET-MAD-S 1.6 proposed, and the other functionals are single points at its structures. The barriers are unchecked, as we found no measured one for a metal's passage through a known opening. Against related measurements, mostly on supported sheets or bulk crystals, r²SCAN+rVV10 missed two of our marks. Taking a top under the free atom's energy plus 0.3 eV as passable, it gave 4 of 5 reported outcomes (3 of them inferred with DFT's help), but not the only one that was blocked, Au at bilayer silica. For K on graphene it gave a binding 46% (0.46 eV) stronger, and a height just over 7% lower, than those on graphite, against marks of 25% and 7%. It met our marks on 6 bond lengths in graphene's holes (1.2% off on average; 4 are EXAFS fits of N-doped carbon powders) and on adatoms' sites and magnetism (5 of 6 right, but not Co's site). The search can miss a lower path or minimum. A second one, with other random starts and twice the effort, moved 5 of 58 random cases' barriers by over 0.1 eV: one down by 0.4 eV (53%), and four up by 8 to 14%. Another learned potential led DFT to a barrier over 0.1 eV lower in 2 of 27 (by 4 to 5%), and to such a deeper minimum in 1 of 28 (by 7% of its binding). Cells about twice as large moved 10 barriers by 0.05 eV on average (1.5% of their mean, but 45% of the smallest), and their binding energies by up to 7%, though the cases that depend most on the k-mesh weren't among them. In 4 cases VASP, on the same structures, differed by up to 0.02 eV in the barrier (at most 8%) and up to 0.13 eV in the binding energy (29% of that one)."], "members": [{"member": "no defect", "r²SCAN+rVV10": 4.18, "HSE06+rVV10": 3.71, "rev-vdW-DF2": 3.78, "RPBE": 2.9}, {"member": "one Se vacancy in the upper face", "r²SCAN+rVV10": 5.27, "HSE06+rVV10": 4.79, "rev-vdW-DF2": 4.72, "RPBE": 3.87}], "agreement": {"margin": 0.1, "all methods": {"on_each_member's_sign": {"agree": 2, "disagree": 0}, "on_each_pair's_order": {"agree": 1, "disagree": 0}}, "HSE06+rVV10 against r²SCAN+rVV10": {"on_each_member's_sign": {"agree": 2, "disagree": 0}, "on_each_pair's_order": {"agree": 1, "disagree": 0}, "mean_difference": -0.475, "mean_absolute_difference_as_percent_of_the_mean_size": 10.1, "mean_absolute_difference_in_changes_between_members_as_percent_of_their_mean_size": 0.9}, "rev-vdW-DF2 against r²SCAN+rVV10": {"on_each_member's_sign": {"agree": 2, "disagree": 0}, "on_each_pair's_order": {"agree": 1, "disagree": 0}, "mean_difference": -0.475, "mean_absolute_difference_as_percent_of_the_mean_size": 10.1, "mean_absolute_difference_in_changes_between_members_as_percent_of_their_mean_size": 13.8}, "RPBE against r²SCAN+rVV10": {"on_each_member's_sign": {"agree": 2, "disagree": 0}, "on_each_pair's_order": {"agree": 1, "disagree": 0}, "mean_difference": -1.34, "mean_absolute_difference_as_percent_of_the_mean_size": 28.4, "mean_absolute_difference_in_changes_between_members_as_percent_of_their_mean_size": 11.0}}}]}